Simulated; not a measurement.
{"formula": "Ag3Bi3ZrSe8", "space_group": "R-3m", "property": "infrared spectrum", "method": {"name": "r²SCAN+rVV10, from the harmonic vibrations at Γ and the Born charges, with the response to a field in r²SCAN", "program": "dft", "known_error": "In our tests of r²SCAN on 200 measured infrared and Raman lines of 41 crystals, half of the frequencies were within 1.6% and nine in ten within 7%, soft ones worst, but no intensity was compared with a measurement."}, "notes": ["By symmetry, the optical modes are 3A1g + 4Eg, seen in Raman spectra alone; 7A2u + 10Eu, seen in infrared spectra alone; and 3A1u + A2g, seen in neither.", "Only a few kinds of bond are examined in naming a mode's motion, so it may also stretch others.", "The lines are at their harmonic, transverse frequencies, and a negative one is imaginary. Stability away from Γ wasn't calculated. Intensities are areas, averaged over directions and for a mole of the formula as it's written. A relative one has the largest as 100, and is null where symmetry forbids the line. Brackets give the direction of the field that is absorbed. Only the main shares of the kinetic energy are given.", "The values leave out spin–orbit coupling.", "The remaining notes are on the crystal's structure and ground state.", "r²SCAN+rVV10 puts Cu's and Ag's filled d levels too high, so such a compound's gap is typically 0.6 to 1.1 eV too narrow, and can close.", "With spin–orbit coupling a gap in r²SCAN+rVV10 is usually too narrow, so it needn't be nearer the real one than the gap without."], "structure": {"cell": {"a": 8.234, "c": 19.555}, "sites": [["Ag", "9d", 0.5, 0, 0.5], ["Bi", "9e", 0.5, 0, 0], ["Zr", "3a", 0, 0, 0], ["Se", "6c", 0, 0, 0.2441], ["Se", "18h", 0.156, 0.844, 0.0812]], "relaxed_in": "r²SCAN+rVV10", "starting_structure": "a calculated one from the Alexandria database"}, "values": {"infrared_active_lines": 17, "strongest_line_cm-1": null, "as_calculated_for_the_unstable_structure": {"strongest_line_cm-1": 83, "its_intensity_km_per_mol": 4549, "total_intensity_km_per_mol": 7124, "highest_polar_longitudinal_frequency_cm-1": 194, "lines": [{"frequency_cm-1": -22, "symmetry": "A2u (∥ c)", "relative_intensity": 0, "raman_active": false, "kinetic_energy": "Zr 48%, Se 32%"}, {"frequency_cm-1": 14, "symmetry": "Eu (⊥ c)", "relative_intensity": 1, "raman_active": false, "kinetic_energy": "Bi 47%, Ag 28%, Se 22%"}, {"frequency_cm-1": 33, "symmetry": "A1u", "relative_intensity": null, "raman_active": false, "kinetic_energy": "Ag 46%, Bi 42%"}, {"frequency_cm-1": 46, "symmetry": "Eu (⊥ c)", "relative_intensity": 0, "raman_active": false, "kinetic_energy": "Bi 38%, Se 27%, Ag 26%"}, {"frequency_cm-1": 52, "symmetry": "Eu (⊥ c)", "relative_intensity": 8, "raman_active": false, "kinetic_energy": "Ag 66%, Se 19%"}, {"frequency_cm-1": 59, "symmetry": "A2u (∥ c)", "relative_intensity": 0, "raman_active": false, "kinetic_energy": "Ag 47%, Bi 32%, Se 21%"}, {"frequency_cm-1": 60, "symmetry": "A1u", "relative_intensity": null, "raman_active": false, "kinetic_energy": "Bi 56%, Ag 43%"}, {"frequency_cm-1": 63, "symmetry": "Eu (⊥ c)", "relative_intensity": 5, "raman_active": false, "kinetic_energy": "Bi 54%, Ag 43%"}, {"frequency_cm-1": 68, "symmetry": "Eu (⊥ c)", "relative_intensity": 10, "raman_active": false, "kinetic_energy": "Bi 51%, Ag 42%"}, {"frequency_cm-1": 80, "symmetry": "A2u (∥ c)", "relative_intensity": 4, "raman_active": false, "kinetic_energy": "Ag 74%, Bi 17%", "motion": "stretches Ag–Se"}, {"frequency_cm-1": 83, "symmetry": "Eu (⊥ c)", "relative_intensity": 100, "raman_active": false, "kinetic_energy": "Se 47%, Bi 25%"}, {"frequency_cm-1": 100, "symmetry": "Eu (⊥ c)", "relative_intensity": 3, "raman_active": false, "kinetic_energy": "Se 48%, Ag 26%, Bi 16%", "motion": "stretches Ag–Se"}, {"frequency_cm-1": 101, "symmetry": "A2u (∥ c)", "relative_intensity": 0, "raman_active": false, "kinetic_energy": "Ag 48%, Bi 27%, Se 24%", "motion": "stretches Ag–Se"}, {"frequency_cm-1": 103, "symmetry": "A1u", "relative_intensity": null, "raman_active": false, "kinetic_energy": "Se 87%", "motion": "stretches Ag–Se"}, {"frequency_cm-1": 112, "symmetry": "Eu (⊥ c)", "relative_intensity": 2, "raman_active": false, "kinetic_energy": "Se 71%, Ag 26%", "motion": "stretches Ag–Se"}, {"frequency_cm-1": 123, "symmetry": "Eg", "relative_intensity": null, "raman_active": true, "kinetic_energy": "Se 100%", "motion": "stretches Ag–Se"}, {"frequency_cm-1": 126, "symmetry": "A1g", "relative_intensity": null, "raman_active": true, "kinetic_energy": "Se 100%"}, {"frequency_cm-1": 126, "symmetry": "A2g", "relative_intensity": null, "raman_active": false, "kinetic_energy": "Se 100%", "motion": "stretches Ag–Se"}, {"frequency_cm-1": 129, "symmetry": "Eu (⊥ c)", "relative_intensity": 1, "raman_active": false, "kinetic_energy": "Se 78%", "motion": "stretches Ag–Se"}, {"frequency_cm-1": 129, "symmetry": "Eg", "relative_intensity": null, "raman_active": true, "kinetic_energy": "Se 100%", "motion": "stretches Ag–Se"}, {"frequency_cm-1": 138, "symmetry": "Eg", "relative_intensity": null, "raman_active": true, "kinetic_energy": "Se 100%"}, {"frequency_cm-1": 139, "symmetry": "A2u (∥ c)", "relative_intensity": 4, "raman_active": false, "kinetic_energy": "Se 71%, Bi 21%"}, {"frequency_cm-1": 148, "symmetry": "A2u (∥ c)", "relative_intensity": 2, "raman_active": false, "kinetic_energy": "Se 62%, Bi 36%"}, {"frequency_cm-1": 162, "symmetry": "Eg", "relative_intensity": null, "raman_active": true, "kinetic_energy": "Se 100%", "motion": "stretches Ag–Se"}, {"frequency_cm-1": 163, "symmetry": "A1g", "relative_intensity": null, "raman_active": true, "kinetic_energy": "Se 100%", "motion": "stretches Ag–Se"}, {"frequency_cm-1": 172, "symmetry": "A1g", "relative_intensity": null, "raman_active": true, "kinetic_energy": "Se 100%", "motion": "stretches Zr–Se"}, {"frequency_cm-1": 183, "symmetry": "Eu (⊥ c)", "relative_intensity": 7, "raman_active": false, "kinetic_energy": "Se 41%, Zr 40%, Bi 18%", "motion": "stretches Zr–Se"}, {"frequency_cm-1": 185, "symmetry": "A2u (∥ c)", "relative_intensity": 5, "raman_active": false, "kinetic_energy": "Se 43%, Zr 41%, Bi 16%", "motion": "stretches Zr–Se"}]}}, "ground_state": {"method": "r²SCAN+rVV10", "program": "dft", "energy_above_hull_meV_per_atom": 25, "magnetic_order": "none"}, "notes_on_the_results": {"notes": ["No line or strength counts as a value, since the structure is unstable.", "The Born charges, as means over directions and each element's atoms, are 2.02 for Ag, 5.62 for Bi, 5.47 for Zr and −3.55 for Se. A line's dipole needn't follow from the mean Born charges, since their principal values run from 2.55 to 8.05 for Bi, from 1.96 to 7.23 for Zr and from −4.58 to −1.80 for Se.", "An imaginary frequency means that in r²SCAN+rVV10 the crystal would distort along that vibration. Moving the atoms along the vibration at 22i cm⁻¹ would lower the space group to R3m."]}, "run_times": {"this_property": ["r²SCAN+rVV10 finite-difference Γ-point phonons with their ground state, 2 runs (15 atoms): 3.4 min (4×4×4 k-mesh) and 12 min (6×6×6 k-mesh) on 16 vCPUs (Intel Xeon).", "r²SCAN DFPT permittivity and Born charges with their ground state (15 atoms, 4×4×4 k-mesh, 6×6×6 k-mesh for the density and further k-points of its own for the field's response): 7.4 min on 16 vCPUs (Intel Xeon).", "Together these used 6.2 vCPU-hours."]}}